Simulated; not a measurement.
{"formula": "CaMgZnF6", "space_group": "P-31c", "property": "relaxed structure and formation energy", "method": {"name": "r²SCAN", "program": "dft", "known_error": "On oxides and halides in our tests, it missed measured formation enthalpies by 0.07 eV per atom and volumes by 1% on average. Its competing phases and elements may have used one too. Put on one zero, their energies agreed within 0.13 meV per atom in nine of ten, but about one magnetic run in fifty ended in another state."}, "notes": ["A learned potential took the relaxation's first steps, and DFT finished it. No distortion of lower symmetry was looked for, except any that an order of spins or orbitals brings, so the crystal may be unstable against one.", "The hull is built from a list of measured and predicted phases of these elements, in the same method. Most of those were relaxed by a learned potential and then loosely by DFT, which in a few left the potential's cell as it was.", "The formation energy is relative to fcc Ca, hcp Mg, hcp Zn and F₂ molecules.", "Our list of phases has no other structure of this formula, so none was compared.", "The gap of a halide in r²SCAN is typically 25 to 35% too narrow, by our tests."], "values": {"formation_energy_eV_per_atom": -3.536, "energy_above_hull_meV_per_atom": 21, "cohesive_energy_eV_per_atom": 4.71, "band_gap_eV": 6.35, "gap_is_direct": false, "least_direct_gap_eV": 6.36, "density_g_per_cm3": 3.54, "volume_Å3_per_atom": 12.71, "magnetic_order": "none", "dimensions_of_bonding": 3, "is_polar": false, "nearest_neighbours_Å": {"Mg–F": 1.98, "Zn–F": 2.03, "Ca–F": 2.28}, "neighbours": {"Ca": "6 F at 2.28 Å [CaF₆ octahedron]", "Mg": "6 F at 1.98 Å [MgF₆ octahedron, angles 84 to 93°]", "Zn": "6 F at 2.03 Å [ZnF₆ octahedron, angles 82 to 94°]", "F": "1 Mg at 1.98 Å, 1 Zn at 2.03 Å and 1 Ca at 2.28 Å"}, "shortest_distances_of_other_pairs_Å": {"Mg–Zn": 3.01, "Ca–Mg": 3.87, "Ca–Zn": 3.87}, "lowest_mixture_of_other_formulas": [{"formula": "CaF2", "space_group": "Fm-3m", "share_of_atoms": 0.333, "formation_energy_eV_per_atom": -4.245, "structure_is_from": "the Materials Project"}, {"formula": "MgF2", "space_group": "P4_2/mnm", "share_of_atoms": 0.333, "formation_energy_eV_per_atom": -3.835, "structure_is_from": "the Materials Project"}, {"formula": "ZnF2", "space_group": "P4_2/mnm", "share_of_atoms": 0.333, "formation_energy_eV_per_atom": -2.591, "structure_is_from": "the Materials Project"}], "energy_above_that_mixture_meV_per_atom": 21}, "structure": {"cell": {"a": 5.21, "c": 9.728}, "sites": [["Ca", "2b", 0, 0, 0], ["Mg", "2c", "1/3", "2/3", 0.25], ["Zn", "2d", "2/3", "1/3", 0.25], ["F", "12i", 0.0066, 0.3568, 0.1385]], "relaxed_in": "r²SCAN", "before_relaxation": {"source": "a calculated one from the Alexandria database", "space_group": "P-31c", "cell": {"a": 5.298, "c": 9.84}, "sites": [["Ca", "2b", 0, 0, 0], ["Mg", "2c", "1/3", "2/3", 0.25], ["Zn", "2d", "2/3", "1/3", 0.25], ["F", "12i", 0.0078, 0.3564, 0.1382]]}}, "notes_on_the_results": {"notes": ["Through its 6 F, Ca shares corners with 6 Mg and 6 Zn. Through its 6 F, Mg shares edges with 3 Zn, and corners with 6 Ca. Through its 6 F, Zn shares edges with 3 Mg, and corners with 6 Ca.", "No moments survive from a start with parallel spins.", "The band gap is indirect, from a point near k = (0.66, −0.33, 0.49) to Γ. The least direct gap lies at Γ. Here k is in the reciprocal axes of the conventional cell."]}, "run_times": {"relaxation_and_ground_state": ["The learned potential PET-MAD, first guess at the structure, which DFT may not use (18 atoms): 14 s on 4 vCPUs (AMD EPYC).", "r²SCAN single point, 2 runs (18 atoms): 12 s (48 k-points, spin-polarised) and 16 s (196 k-points) on 4 vCPUs (AMD EPYC).", "r²SCAN relaxation (18 atoms, 48 k-points, 4 steps): 9 s on 4 vCPUs (AMD EPYC).", "r²SCAN single point with band energies (18 atoms, 48 k-points, bands at 52 k-points): 7 s on 16 vCPUs (AMD EPYC).", "r²SCAN single point with band energies, 2 runs (18 atoms, 48 k-points): 10 s (bands at 15 k-points) and 14 s (bands at 21 k-points) on 4 vCPUs (AMD EPYC).", "Together these used 6.9 vCPU-minutes."]}}